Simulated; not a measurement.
{"formula": "K2Tl2CrCl6", "space_group": "C2/m", "property": "electric field gradients and quadrupole couplings", "method": {"name": "r²SCAN+U+rVV10 (U = 1 eV on Cr)", "program": "dft", "known_error": "In our tests on 74 crystals, none a known magnet or with a U, 83 quadrupole couplings lay typically 10% from the measured ones, but small ones can be far off, and in four salts with nearly degenerate d orbitals Fe's Mössbauer splittings were mostly 1.6 to 3 times too large."}, "notes": ["The gradients are for atoms at rest. Vzz is the tensor's principal value of largest size. A coupling is the size of eQVzz/h, for the isotope's tabulated quadrupole moment Q (Stone, IAEA, INDC(NDS)-0833, 2021). A site's number counts its element's sites in the structure's order.", "Spin–orbit coupling is left out, which can move the gradients at and beside Tl. In our tests it moved some heavy elements' by next to nothing, and Bi's in Bi₂Se₃ by over half.", "We haven't compared a gradient at Tl with measurement, so the known error doesn't cover it.", "The gradients are those of the magnetic state, whose order, uneven filling of the orbitals or slight distortion can give a site a gradient or an asymmetry that the structure's symmetry forbids. Where it makes a site's atoms differ, the largest is given. An NQR line leaves out the hyperfine field of that order, which would split it.", "The remaining notes are on the crystal's structure and ground state.", "In our tests on five chlorides and bromides, the gap in r²SCAN with a U was up to 1.5 eV too narrow.", "r²SCAN+U+rVV10 can choose the wrong magnetic order, or give one to a crystal that really has none."], "caution": "Some of these results are doubtful; see the notes after them.", "structure": {"cell": {"a": 7.668, "b": 12.214, "c": 7.417, "beta": 108.34}, "sites": [["K", "4g", 0, 0.345, 0], ["Tl", "4h", 0, 0.1817, 0.5], ["Cr", "2a", 0, 0, 0], ["Cl", "4i", 0.2144, 0, 0.7398], ["Cl", "8j", 0.1985, 0.1386, 0.1939]], "relaxed_in": "r²SCAN+U+rVV10 (U = 1 eV on Cr)", "starting_structure": "a calculated one from the Alexandria database"}, "values": {"sites": {"K": {"Vzz_1e21_V_per_m2": 1.04, "asymmetry": 0.81, "isotope": "39K", "quadrupole_coupling_size_MHz": 1.51, "highest_NQR_line_MHz": 0.836}, "Tl": {"Vzz_1e21_V_per_m2": 5.73, "asymmetry": 0.64}, "Cr": {"Vzz_1e21_V_per_m2": -5.7, "asymmetry": 0.05, "isotope": "53Cr", "quadrupole_coupling_size_MHz": 20.7, "highest_NQR_line_MHz": 10.3}, "Cl1": {"Vzz_1e21_V_per_m2": -1.71, "asymmetry": 0.34, "Vzz_axis": "at 18° to its shortest bond (to Cr)", "isotope": "35Cl", "quadrupole_coupling_size_MHz": 3.37, "highest_NQR_line_MHz": 1.72}, "Cl2": {"Vzz_1e21_V_per_m2": 7.54, "asymmetry": 0.63, "Vzz_axis": "towards a neighbouring Cr", "isotope": "35Cl", "quadrupole_coupling_size_MHz": 14.9, "highest_NQR_line_MHz": 7.92}}}, "ground_state": {"method": "r²SCAN+U+rVV10", "program": "dft", "energy_above_hull_meV_per_atom": 56, "magnetic_order": "ferromagnetic", "kind_of_order_is_decided_in_this_method": false}, "notes_on_the_results": {"notes": ["By Löwdin's projections, Cl1's p orbital along the axis of Vzz holds 1.91 electrons, and the two across it 1.84 each on average; Cl2's p orbital along the axis of Vzz holds 1.78 electrons, and the two across it 1.91 each on average. These counts move charge from anions to cations, so they compare only between sites with like neighbours, and to about 0.03 electron. In our tests an imbalance of under 0.2 electron followed the gradient poorly.", "Where the asymmetry is near 1, Vzz's sign and axis say little.", "The remaining notes are on the crystal's structure and ground state.", "The magnetic order is undecided, since the lowest states are too close to rank with confidence. The spins lie 7.2 Å or more apart and hardly couple, so they would be paramagnetic at all but the lowest temperatures.", "The gap depends on the order: in r²SCAN+U+rVV10 and on the same k-points, another state, with opposed spins and no net moment, has a gap that is 0.14 eV wider.", "The electrons with a U may settle in several states, and this is the lowest that a search found in this cell."]}, "run_times": {"this_property": ["r²SCAN+U+rVV10 single point with electric field gradients (11 atoms, 150 k-points, spin-polarised): 39 s on 16 vCPUs (Intel Xeon).", "r²SCAN+U+rVV10 single point (11 atoms, 150 k-points, spin-polarised): 50 s on 16 vCPUs (Intel Xeon).", "Together these used 24 vCPU-minutes."]}}